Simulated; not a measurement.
{"formula": "Ga3HfCl7", "space_group": "Cm", "property": "refractive index and optical absorption", "method": {"name": "r²SCAN+rVV10 by independent particles, moved to HSE06's gap, without excitons, local fields, phonons or spin–orbit coupling", "program": "dft", "known_error": "In our tests on 54 crystals with direct gaps over 1.2 eV, it missed the refractive index measured below the gap by 3% on average, while Abbe numbers were about a quarter too high, and absorption near the edge was often only half the measured."}, "notes": ["The onsets share the error of HSE06's gap. In our tests on 31 oxides and halides of Zn, Cd, Ga, In, Ge, Sn or Sb, HSE06's gap was nearly always narrower than the measured one, by 0.55 eV on average.", "Coordinates of k are in the reciprocal axes of the conventional cell.", "The remaining notes are on the crystal's structure and ground state.", "The gap of a halide in r²SCAN+rVV10 is typically 25 to 35% too narrow, by our tests."], "caution": "The crystal's structure or ground state is in some doubt; see the notes after the results.", "structure": {"cell": {"a": 9.758, "b": 9.741, "c": 6.732, "beta": 113.3}, "sites": [["Ga", "2a", 0, 0, 0], ["Ga", "4b", -0.0467, 0.2374, 0.548], ["Hf", "2a", 0.4452, 0, 1.0536], ["Cl", "2a", -0.0562, 0, 0.3174], ["Cl", "2a", 0.3016, 0, 0.2926], ["Cl", "2a", 0.5864, 0, 0.8299], ["Cl", "4b", 0.1065, 0.3211, 0.2905], ["Cl", "4b", 0.2779, 0.1803, 0.8432]], "relaxed_in": "r²SCAN+rVV10", "starting_structure": "a calculated one from the Alexandria database"}, "values": {"refractive_index_at_long_wavelengths": 2.07, "electronic_permittivity": 4.28, "refractive_index_at_589_nm": 2.16, "refractive_index_at_589_nm_by_polarisation": {"perpendicular to the bc plane": 2.11, "along b": 2.16, "along c": 2.22}, "birefringence_at_long_wavelengths": 0.086, "birefringence_at_589_nm": 0.114, "abbe_number": 15, "onset_of_direct_absorption_at_1_per_μm_eV": 3.61, "onset_above_band_gap_eV": 0.1, "onset_of_direct_absorption_at_10_per_μm_eV": 3.94, "direct_absorption_at_589_nm_per_μm": 0, "efficiency_of_an_ideal_solar_cell_0.5_μm_thick_by_direct_absorption_percent": 0.8}, "ground_state": {"method": "r²SCAN+rVV10", "program": "dft", "energy_above_hull_meV_per_atom": 83, "magnetic_order": "none"}, "notes_on_the_results": {"notes": ["Every transition is moved up by 0.61 eV, which makes the least direct gap 3.58 eV, as in HSE06. The band gap in HSE06 is 3.51 eV, and without phonons nothing is absorbed between the two.", "The transition across r²SCAN+rVV10's least direct gap, at the zone-boundary point k = (0.5, 0.5, 0), is weak: its Kane energy 2|p|²/m is 0.31 eV, as a mean over polarisations. The first transition at that point whose mean Kane energy is 1 eV or more lies 1.44 eV higher.", "The polarisations' onsets lie close together: their spread, from where one reaches 1 per μm to where all do, is 0.07 eV.", "Up to 11 eV, the mean ε₂, smoothed by 0.1 eV, has peaks of 4.2 at 4.2 eV, 6.9 at 6.1 eV and 3.6 at 8.7 eV.", "The remaining notes are on the crystal's structure and ground state.", "The crystal's relaxation moved far from the starting structure.", "The crystal's strongest bonds, judged by their lengths, formed chains before its relaxation, and now form a three-dimensional network."]}, "run_times": {"this_property": ["HSE06 single point with band energies (11 atoms, 36 k-points, bands at 6 k-points): 36 s on 16 vCPUs (Intel Xeon).", "r²SCAN+rVV10 single point with independent-particle optics (11 atoms, 60 k-points, 30-point k-mesh for the optics, 116 bands, k·p interpolation between the k-points): 61 s on 4 vCPUs (Intel Xeon).", "r²SCAN+rVV10 single point with independent-particle optics (11 atoms, 60 k-points, 1 k-point for the optics, 29 empty bands): 92 s on 4 vCPUs (Intel Xeon).", "Together these used 20 vCPU-minutes."]}}